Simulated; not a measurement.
{"material": "amorphous CaHfO₃ on GaN", "family": "amorphous insulators on GaN and silicon carbide", "design": {"channel": "GaN", "host": "Hf", "guest": "Ca", "share": 0.5, "nitrogen": 0}, "what": "one cell of amorphous CaHfO₃", "formula": "Ca21Hf21O63", "method": "Quenched from the melt with the learned potential PET-MAD, which also gave the vibrations, and relaxed with its cell in r²SCAN (our DFT code). The gap with vibrations is from one snapshot, so its difference from the gap at rest is noisy. A gap is at Γ. It passes over one filled level for every 20 anions, and up to as many empty ones that are spread over fewer than ten atoms. The optical permittivity is from r²SCAN in VASP.", "check_against_measurements": {"summary": "Barriers for holes were compared with 18 photoemission values from three groups, mostly of simple oxides on GaN. A change of insulator within one group's values was 0.63 eV off, against 1.03 eV for predicting no change, but among the metal oxides alone it was hardly better than predicting no change. Barriers for electrons failed the same check (1.6 eV off, no better than no change), and oxynitrides, the interface's own dipole and the other properties are unchecked.", "properties": {"barrier for holes": {"bar": "missed, with an error in a change of 0.63 eV, where 0.5 was allowed and predicting no change gives 1.03", "least_change_taken_as_resolved": "0.65 eV"}}, "failed": {"barrier for electrons": "an error in a change of 1.63 eV, against a bar of 0.50 and 1.60 for predicting no change"}}, "known_limit": "Against 12 measured cases on GaN and SiC, ten of this method's conduction edges were within about 0.8 eV, as often high as low. MgO's was about 3 eV too low, and that of an oxide of Al and Ti 1.5 eV too high. So a change in the barrier for electrons between insulators was no better than predicting none.", "caveats": ["By our own rule, a cell is partly crystallised if its cations' strongest Bragg peak is over half a perfect crystal's. Glassy ones have 0.15 to 0.4 of it, and some lie between.", "The hybrid's gaps of these glasses can miss those of real films by about 2 eV either way. Silica's is 9.9 eV against a measured 8.9 (Afanas'ev and Stesmans, 2000), and MgO's barriers on GaN are 2.3 eV for holes and 0.1 for electrons, against a measured 1.2 and 2.8 (Supardan and colleagues, 2019)."], "quench_ps": 14.7, "partly_crystallised": false, "density_g_cm3": 5.972, "optical_permittivity_zz": 3.54, "gap_ev": {"r2scan": 4.095, "hse06": 5.082, "dielectric_dependent_pbe0": 6.113, "dielectric_dependent_pbe0_with_vibrations": 6.011}, "cations": {"Ca": {"anions_around": 5.857, "median_bond_angstrom": 2.369}, "Hf": {"anions_around": 5.905, "median_bond_angstrom": 2.083}}, "largest_force_left_ev_angstrom": 0.024, "structure_from_learned_potential": {"lattice_angstrom": [[11.652, 0.0, 0.0], [0.0, 11.652, 0.0], [0.0, 0.0, 11.652]], "sites_fractional": [["Ca", 0.3728, 0.6911, 0.588], ["O", 0.0177, 0.6596, 0.5299], ["O", 0.4233, 0.852, 0.7132], ["Ca", 0.2453, 0.2443, 0.8002], ["Hf", 0.68, 0.9785, 0.9324], ["O", 0.5837, 0.7231, 0.2509], ["O", 0.0221, 0.8746, 0.4146], ["Hf", 0.9747, 0.6236, 0.1103], ["O", 0.0027, 0.2714, 0.4868], ["O", 0.126, 0.5601, 0.0146], ["O", 0.5057, 0.9238, 0.919], ["O", 0.4976, 0.0529, 0.5906], ["O", 0.5272, 0.5768, 0.5186], ["O", 0.2259, 0.8, 0.5036], ["Hf", 0.6143, 0.6852, 0.4147], ["Ca", 0.7345, 0.4692, 0.1958], ["Hf", 0.5549, 0.9825, 0.4324], ["O", 0.2422, 0.5331, 0.5328], ["Ca", 0.7229, 0.2753, 0.8065], ["Hf", 0.7975, 0.0298, 0.6624], ["O", 0.1607, 0.3226, 0.9732], ["Ca", 0.5542, 0.2358, 0.556], ["Ca", 0.1613, 0.6365, 0.3873], ["Hf", 0.432, 0.7582, 0.867], ["O", 0.1467, 0.0599, 0.2034], ["O", 0.1923, 0.293, 0.6154], ["O", 0.8236, 0.0808, 0.843], ["Hf", 0.7235, 0.1053, 0.2458], ["O", 0.1731, 0.0873, 0.9371], ["O", 0.4046, 0.6984, 0.0293], ["O", 0.5844, 0.6822, 0.8295], ["O", 0.6578, 0.9575, 0.7476], ["Ca", 0.7293, 0.6803, 0.9537], ["Ca", 0.536, 0.2206, 0.0252], ["O", 0.9293, 0.6575, 0.9214], ["Hf", 0.0287, 0.4238, 0.9316], ["O", 0.9836, 0.1542, 0.0633], ["O", 0.2561, 0.8204, 0.9139], ["O", 0.1018, 0.7797, 0.7505], ["Hf", 0.3231, 0.3887, 0.5733], ["Ca", 0.1799, 0.6262, 0.8274], ["O", 0.0764, 0.4737, 0.7803], ["Ca", 0.0452, 0.4448, 0.5927], ["Ca", 0.011, 0.9576, 0.11], ["Hf", 0.6863, 0.489, 0.5603], ["Hf", 0.1879, 0.9514, 0.8239], ["O", 0.8049, 0.6653, 0.1321], ["Ca", 0.3142, 0.9799, 0.5622], ["O", 0.2427, 0.6108, 0.2162], ["O", 0.5334, 0.8157, 0.4935], ["Hf", 0.4869, 0.0175, 0.7623], ["Hf", 0.0673, 0.8247, 0.5801], ["Ca", 0.6466, 0.7864, 0.668], ["Ca", 0.811, 0.2648, 0.4581], ["O", 0.3593, 0.2024, 0.1082], ["O", 0.6505, 0.369, 0.9883], ["O", 0.3628, 0.6249, 0.7773], ["O", 0.7924, 0.8511, 0.8908], ["O", 0.3951, 0.9999, 0.3777], ["O", 0.7279, 0.9571, 0.5168], ["O", 0.1837, 0.1006, 0.4472], ["O", 0.9196, 0.456, 0.0734], ["O", 0.8621, 0.4728, 0.5234], ["O", 0.8484, 0.9398, 0.2202], ["O", 0.0664, 0.7713, 0.1067], ["O", 0.6277, 0.947, 0.2726], ["O", 0.6192, 0.1384, 0.3802], ["O", 0.651, 0.3613, 0.4673], ["Hf", 0.0815, 0.1498, 0.5749], ["O", 0.7373, 0.6654, 0.5519], ["O", 0.2951, 0.8531, 0.1852], ["Hf", 0.8764, 0.6235, 0.4317], ["Hf", 0.9436, 0.8051, 0.8313], ["O", 0.8647, 0.1069, 0.3467], ["O", 0.0665, 0.1661, 0.7495], ["Hf", 0.2419, 0.7295, 0.0945], ["O", 0.0188, 0.9467, 0.897], ["O", 0.319, 0.0603, 0.766], ["O", 0.7918, 0.7792, 0.3733], ["O", 0.1421, 0.972, 0.6512], ["O", 0.6906, 0.0991, 0.0691], ["O", 0.9781, 0.6003, 0.2884], ["O", 0.8975, 0.8508, 0.6712], ["Ca", 0.4798, 0.8575, 0.1433], ["Ca", 0.2078, 0.9309, 0.3339], ["O", 0.6603, 0.851, 0.0566], ["O", 0.7592, 0.2756, 0.2314], ["Hf", 0.7326, 0.8081, 0.2044], ["O", 0.9144, 0.2991, 0.8834], ["Ca", 0.3313, 0.1829, 0.3239], ["O", 0.1741, 0.2949, 0.2212], ["Ca", 0.8199, 0.2782, 0.0532], ["Ca", 0.511, 0.4905, 0.814], ["Hf", 0.192, 0.1791, 0.0879], ["Ca", 0.04, 0.1949, 0.3091], ["O", 0.7422, 0.1845, 0.6323], ["O", 0.3957, 0.299, 0.456], ["O", 0.9367, 0.0448, 0.5537], ["O", 0.4008, 0.3565, 0.721], ["Ca", 0.2405, 0.4443, 0.1296], ["O", 0.7252, 0.5572, 0.3591], ["O", 0.5728, 0.1367, 0.8568], ["Hf", 0.9829, 0.1327, 0.8915], ["Hf", 0.8687, 0.9445, 0.4086], ["O", 0.6574, 0.4288, 0.7132]]}, "structure_after_r2scan": {"lattice_angstrom": [[12.202, -0.524, 0.205], [-0.524, 11.23, -0.154], [0.205, -0.154, 11.388]], "sites_fractional": [["Ca", 0.3679, 0.7266, 0.5605], ["O", 0.0132, 0.6626, 0.51], ["O", 0.3703, 0.882, 0.7321], ["Ca", 0.2509, 0.2652, 0.7708], ["Hf", 0.6666, 0.9341, 0.9558], ["O", 0.5889, 0.6744, 0.2913], ["O", 0.0356, 0.9416, 0.4582], ["Hf", 0.9695, 0.6264, 0.1018], ["O", 0.0216, 0.2488, 0.4487], ["O", 0.1191, 0.578, 0.0165], ["O", 0.499, 0.9344, 0.9292], ["O", 0.5149, 0.0611, 0.5984], ["O", 0.4519, 0.5623, 0.5095], ["O", 0.2139, 0.7995, 0.4791], ["Hf", 0.6063, 0.6093, 0.4514], ["Ca", 0.7629, 0.441, 0.1893], ["Hf", 0.5777, 0.9488, 0.4656], ["O", 0.2202, 0.5233, 0.5063], ["Ca", 0.7007, 0.3164, 0.856], ["Hf", 0.7661, 0.089, 0.6903], ["O", 0.1716, 0.3384, 0.9482], ["Ca", 0.548, 0.2478, 0.5181], ["Ca", 0.1505, 0.6224, 0.3693], ["Hf", 0.4192, 0.7622, 0.8662], ["O", 0.1342, 0.0792, 0.1929], ["O", 0.206, 0.2879, 0.5756], ["O", 0.8203, 0.0877, 0.8549], ["Hf", 0.7343, 0.0671, 0.249], ["O", 0.1672, 0.0914, 0.9119], ["O", 0.3566, 0.6601, 0.9987], ["O", 0.5662, 0.7049, 0.827], ["O", 0.6455, 0.974, 0.7717], ["Ca", 0.7127, 0.6436, 0.944], ["Ca", 0.5265, 0.1992, 0.0499], ["O", 0.9319, 0.6717, 0.9296], ["Hf", 0.0345, 0.4209, 0.9262], ["O", 0.9968, 0.1666, 0.0451], ["O", 0.2457, 0.8276, 0.9241], ["O", 0.0995, 0.7881, 0.75], ["Hf", 0.3361, 0.4117, 0.5323], ["Ca", 0.1837, 0.6397, 0.8232], ["O", 0.0705, 0.486, 0.7727], ["Ca", 0.0643, 0.4246, 0.5825], ["Ca", 0.9956, 0.9582, 0.1022], ["Hf", 0.7491, 0.4611, 0.6257], ["Hf", 0.2182, 0.9556, 0.8081], ["O", 0.801, 0.6466, 0.1294], ["Ca", 0.3279, 0.0055, 0.5538], ["O", 0.2688, 0.6394, 0.2176], ["O", 0.5758, 0.7733, 0.5291], ["Hf", 0.4876, 0.0406, 0.7781], ["Hf", 0.0798, 0.8206, 0.5764], ["Ca", 0.6924, 0.7919, 0.6841], ["Ca", 0.8385, 0.2373, 0.457], ["O", 0.3474, 0.2168, 0.0983], ["O", 0.6702, 0.3432, 0.0445], ["O", 0.356, 0.6432, 0.746], ["O", 0.7761, 0.8239, 0.868], ["O", 0.426, 0.8984, 0.4223], ["O", 0.7254, 0.9591, 0.5603], ["O", 0.2211, 0.0922, 0.4367], ["O", 0.9246, 0.4486, 0.0664], ["O", 0.883, 0.4452, 0.5197], ["O", 0.8146, 0.9284, 0.1552], ["O", 0.0719, 0.783, 0.1464], ["O", 0.6329, 0.913, 0.2968], ["O", 0.6444, 0.1229, 0.3953], ["O", 0.6096, 0.4384, 0.554], ["Hf", 0.0955, 0.139, 0.55], ["O", 0.7476, 0.631, 0.5696], ["O", 0.309, 0.8823, 0.1765], ["Hf", 0.8753, 0.6082, 0.4216], ["Hf", 0.9357, 0.8052, 0.8198], ["O", 0.8633, 0.0505, 0.3541], ["O", 0.0709, 0.1925, 0.7253], ["Hf", 0.2327, 0.7528, 0.0914], ["O", 0.9931, 0.9501, 0.898], ["O", 0.3342, 0.0946, 0.764], ["O", 0.8238, 0.7773, 0.3757], ["O", 0.1555, 0.9864, 0.6493], ["O", 0.6726, 0.0764, 0.0766], ["O", 0.9691, 0.5788, 0.2785], ["O", 0.9062, 0.8374, 0.6447], ["Ca", 0.45, 0.7932, 0.2438], ["Ca", 0.1834, 0.9351, 0.3163], ["O", 0.6327, 0.796, 0.066], ["O", 0.8143, 0.2401, 0.2398], ["Hf", 0.7225, 0.777, 0.2139], ["O", 0.9166, 0.2973, 0.8736], ["Ca", 0.2861, 0.2213, 0.3017], ["O", 0.1691, 0.3265, 0.1927], ["Ca", 0.823, 0.2331, 0.0423], ["Ca", 0.5052, 0.5312, 0.7234], ["Hf", 0.1898, 0.1936, 0.0644], ["Ca", 0.0099, 0.228, 0.2531], ["O", 0.7353, 0.2575, 0.6481], ["O", 0.4094, 0.309, 0.4166], ["O", 0.9058, 0.0872, 0.5944], ["O", 0.3951, 0.3737, 0.6842], ["Ca", 0.2646, 0.4798, 0.0943], ["O", 0.7325, 0.5235, 0.3624], ["O", 0.5508, 0.1879, 0.8549], ["Hf", 0.9911, 0.1325, 0.867], ["Hf", 0.8724, 0.9302, 0.4756], ["O", 0.7021, 0.4981, 0.7896]]}, "run_times": ["r²SCAN and HSE06 on the channel's crystal in our DFT code (4 atoms): 11 s on 16 vCPUs (Intel Xeon).", "melt, quench and vibrations of the glass with PET-MAD, 6 runs (105 atoms): 2,150 to 2,675 s each on 4 vCPUs (AMD EPYC).", "r²SCAN relaxation of the glass in our DFT code, 6 runs (105 atoms): 153 to 1,442 s each on 16 vCPUs (AMD EPYC, Intel Xeon).", "levels of the glass in our DFT code, once with HSE06 and twice with dielectric-dependent PBE0, 6 runs (105 atoms): 426 to 1,017 s each on 16 vCPUs (AMD EPYC, Intel Xeon).", "melt and quench of the insulator on the channel with PET-MAD, 10 runs (287 atoms): 687 to 2,300 s each on 16 vCPUs (AMD EPYC, Intel Xeon).", "r²SCAN relaxation of the stack in our DFT code, 10 runs (377 atoms): 461 to 1,444 s each on 16 vCPUs (AMD EPYC, Intel Xeon)."]}